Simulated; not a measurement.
{"formula": "CrTiSe4", "space_group": "P2/m", "property": "Bader charges", "method": {"name": "r²SCAN+rVV10, with Bader's analysis of the density", "program": "our DFT code", "known_error": "In our tests on over 100 crystals, our DFT code's and VASP's mean charges of an element differed by 0.01 e in the median, and by about 0.3 e at most, in perchlorates, where our DFT code's match a calculation with all the electrons."}, "notes": ["A Bader charge is not an oxidation state: in a salt it's usually smaller, and in an alloy it also counts how the atoms share the space.", "Our own script averages the atoms' charges, and gives any maximum of the density on a bond between two like atoms of a non-metal or metalloid to those atoms.", "Electrons between the atoms, as in an electride, count as an atom's unless the density has a maximum there.", "The remaining notes are on the crystal's structure and ground state.", "Without a U, r²SCAN+rVV10 can turn an insulating sulfide or selenide with moments into a metal, as r²SCAN did GaV₄S₈ in our tests, though most such metals had no gap in HSE06 either.", "r²SCAN+rVV10 can give a metal moments that are too large, or that the real one lacks, and can choose the wrong order."], "structure": {"cell": {"a": 5.997, "b": 3.54, "c": 5.967, "beta": 90.39}, "sites": [["Cr", "1a", 0, 0, 0], ["Ti", "1e", 0.5, 0.5, 0], ["Se", "2m", 0.3309, 0, 0.7446], ["Se", "2n", 0.1615, 0.5, 0.2491]], "relaxed_in": "r²SCAN+rVV10", "starting_structure": "a calculated one, made by putting other elements into a structure from the Materials Project or the Crystallography Open Database and relaxing it with the learned potential PET-OMat"}, "values": {"mean_charges_e": {"Cr": 1.21, "Ti": 1.69, "Se": -0.73}, "mean_basin_volumes_Å3": {"Cr": 10.2, "Ti": 9.4, "Se": 26.8}}, "ground_state": {"method": "r²SCAN+rVV10", "program": "our DFT code", "energy_above_hull_meV_per_atom": 25, "magnetic_order": "ferromagnetic"}, "run_times": {"this_property": ["Our DFT code, r²SCAN+rVV10 single point with Bader charges (6 atoms, 672 k-points, spin-polarised): 34 s on 16 vCPUs (AMD EPYC)."]}}